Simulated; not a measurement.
{"material": "amorphous Ge₅₀Pb₃₆Al₁₄ oxide", "family": "optical oxide films and glasses", "design": {"base": "Ge", "second": "Al", "second_percent": 14, "third": "Pb", "third_percent": 36, "fourth": null, "fourth_percent": 0}, "nominal_atomic_percent": {"Al": 5.45, "Ge": 19.46, "O": 61.09, "Pb": 14.01}, "method": "The learned potential PET-MAD-S 1.6 cooled 6 melts of about 100 atoms (starting temperature 3400 to 3800 K) at 76 to 84 K/ps, with its pressure corrected to DFT's, to 45% of their starting temperature, and then to 300 K in a few ps. r²SCAN+rVV10 then relaxed each glass's atoms and volume at 0 K. Springs kept the hot anions from pairing. So fast a quench leaves more disorder than a real glass has, and the composition may really crystallise or unmix. VASP then calculated the cells in r²SCAN+rVV10 at one k-point, without spin. A cell counts as relaxed if no force is over 0.15 eV/Å. A learned potential proposes how the ions follow a strain or a field, and directions in which it slides are pinned. That can leave one cell's modulus a fifth too high. The moduli are Voigt's averages, an upper bound. Neighbours are counted within 1.32 times the cation's usual distance to its three nearest anions, and their means are over the cations. The mean bond length averages each kind of bond's median. The formation energy is from the elements' crystals and molecules, whose runs had their own cutoff and k-meshes, with no correction. The electrons' responses are plain r²SCAN's. The spectrum is of independent electrons on a finer mesh, with the empty bands raised by HSE06's shift. Tauc's line is fitted where α is 30,000 to 200,000 per cm, and no gap is given where it ends well below the cells' lowest transitions. The index is at 633 nm, from ε∞ in a finite field, with that spectrum's dispersion.", "check_against_measurements": {"summary": "Against measurements on dense films and bulk glasses of oxides and oxynitrides, this method's mean error, and its root-mean-square error in a change, were: density 1% low and 5% (45 cases); Young's modulus 18% low and 21% (29 cases); index 1% high and 3% (34 cases); dielectric constant κ 3% low and 37% (76 cases); Tauc gap 13% low and 23% (31 cases, and 1 with no value). Over amorphous materials of all sorts, they were 1% high and 2% for 50 bond lengths, and 1% high and 13% for 53 coordination numbers. No formation energy or thermal conductivity was compared.", "properties": {"density": {"bar": "met", "least_change_taken_as_resolved": "12%"}, "Young's modulus": {"bar": "missed, with an error in a change of 21% (23% among films), against a bar of 11% and 64% for predicting no change", "least_change_taken_as_resolved": "26%"}, "refractive index": {"bar": "missed, with an error in a change of 4.1% among films, against a bar of 3.5% and 19% for predicting no change", "least_change_taken_as_resolved": "7%"}, "dielectric constant κ": {"bar": "missed, with an error in a change of 37% (45% among films), against a bar of 15% and 90% for predicting no change", "least_change_taken_as_resolved": "57%"}, "Tauc gap": {"bar": "missed, with an error in a change of 23%, against a bar of 9% and 39% for predicting no change", "least_change_taken_as_resolved": "26%"}, "mean bond length": {"bar": "missed, with an error in a change of 2.7% among films, against a bar of 2% and 22% for predicting no change", "least_change_taken_as_resolved": "4%"}, "mean coordination number": {"bar": "missed, with an error in a change of 13% (15% among films), against a bar of 10% and 69% for predicting no change", "least_change_taken_as_resolved": "17%"}}}, "density_g_per_cm3": {"mean": 5.691, "standard_error": 0.088, "cells": 6}, "youngs_modulus_gpa": {"mean": 44.09, "standard_error": 2.828, "cells": 6}, "refractive_index": {"mean": 1.929, "standard_error": 0.031, "cells": 3}, "static_dielectric_constant": {"mean": 11.777, "standard_error": 0.471, "cells": 3}, "tauc_gap_ev": {"mean": 4.002, "standard_error": 0.024, "cells": 3}, "mean_coordination": {"mean": 4.605, "standard_error": 0.068, "cells": 6}, "mean_bond_length_angstrom": {"mean": 2.082, "standard_error": 0.013, "cells": 6}, "formation_energy_ev_per_atom": {"mean": -1.844, "standard_error": 0.016, "cells": 6}, "reuss_lower_bound_on_youngs_modulus_gpa": 37.631, "neighbours": {"Al": {"O": {"number": 4.125, "median_distance_angstrom": 1.762}}, "Ge": {"O": {"number": 4.179, "median_distance_angstrom": 1.768}}, "O": {"Al": {"number": 0.361, "median_distance_angstrom": 1.762}, "Ge": {"number": 1.336, "median_distance_angstrom": 1.768}, "Pb": {"number": 1.235, "median_distance_angstrom": 2.516}}, "Pb": {"O": {"number": 5.381, "median_distance_angstrom": 2.516}}}, "spectrum": {"note": "Near and below the gap it includes the defect states that so fast a quench leaves.", "photon_energy_ev": [3.0, 3.5, 4.0, 4.5, 5.0, 5.5, 6.0, 6.5, 7.0], "epsilon_2": [0.0, 0.001, 0.061, 0.46, 1.311, 2.34, 3.033, 3.546, 3.441]}, "notes_on_the_results": {"remarks": ["Cell 4 gave no response to a field. The electrons didn't reach self-consistency.", "HSE06's highest filled and lowest empty levels at Γ, which may be a defect's, lie 3.81, 4.14, 4.00, 3.55 eV apart in the cells. It puts the six levels on each side of the gap 0.83 eV further apart, on average, than r²SCAN does.", "Tauc's line is fitted to the cells' mean r²SCAN spectrum of independent electrons, raised by that much, where α is 30,000 to 200,000 cm⁻¹. α first reaches 10,000 cm⁻¹ at 4.10 eV and 100,000 cm⁻¹ at 4.85 eV.", "The cells' own indices are 1.866, 1.957, 1.962, and those cells' mean density is 5.619 g/cm³."]}, "run_times": ["melt and quench on the learned potential PET-MAD-S 1.6 (with VASP's single points, to correct its pressure), 6 runs (98 to 103 atoms): 6,517 to 15,951 s each on 4 vCPUs (AMD EPYC).", "r²SCAN+rVV10 relaxation in VASP, 6 runs (98 to 103 atoms): 1,005 to 1,783 s each on 16 vCPUs (AMD EPYC, Intel Xeon).", "r²SCAN response to a field in VASP, 3 runs (98 to 103 atoms): 1,963 to 3,987 s each on 16 vCPUs (AMD EPYC, Intel Xeon).", "r²SCAN response to a field in VASP (again, by damped steps, as the Born charges had missed their sum rule), 3 runs (98 to 103 atoms): 3,529 to 5,117 s each on 16 vCPUs (AMD EPYC).", "r²SCAN+rVV10 force constants in VASP, 3 runs (98 to 103 atoms): 1,251 to 1,649 s each on 16 vCPUs (AMD EPYC).", "r²SCAN+rVV10 elastic constants in VASP, 6 runs (98 to 103 atoms): 1,840 to 2,846 s each on 16 vCPUs (AMD EPYC, Intel Xeon).", "HSE06 levels in VASP, 4 runs (98 to 103 atoms): 379 to 516 s each on 16 vCPUs (AMD EPYC, Intel Xeon).", "r²SCAN optical spectrum in VASP, 4 runs (98 to 103 atoms): 1,086 to 1,592 s each on 16 vCPUs (AMD EPYC, Intel Xeon).", "r²SCAN response to a field in VASP, with no result: 11,146 s on 16 vCPUs (AMD EPYC)."]}